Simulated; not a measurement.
{"formula": "NiRhGe2", "space_group": "Pmc2_1", "property": "plasma frequency and Fermi velocity", "method": {"name": "r²SCAN", "program": "The DFT code and BoltzTraP2 26.3.1", "known_error": "In our tests on 28 metals, its plasma frequencies missed the measured ones by 13% in the median and were mostly too high, most of all in the magnets Fe and FeSn, at 1.7 and 2.6 times the measured."}, "notes": ["BoltzTraP2 interpolated the bands from 305 irreducible k-points. The sums over the Fermi surface are at 300 K, without spin–orbit coupling. The plasma frequency is Drude's, unscreened. All electrons are taken to have one mean free path λ, which isn't calculated. Correlations that make electrons heavier are left out."], "values": {"plasma_frequency_eV": 3.51, "rms_fermi_velocity_1e5_m_per_s": 4.33, "resistivity_times_mean_free_path_1e-16_ohm_m2": 18.7, "lowest_plasma_frequency_eV": 2.6, "highest_plasma_frequency_eV": 4.29, "resistivity_times_mean_free_path_along_best_axis_1e-16_ohm_m2": 14.6, "resistivity_times_mean_free_path_along_worst_axis_1e-16_ohm_m2": 28.7}, "structure": {"cell": {"a": 3.37, "b": 6.106, "c": 5.529}, "sites": [["Ni", "2a", 0, 0.0514, 0], ["Rh", "2b", 0.5, 0.4401, 0.0053], ["Ge", "2a", 0, 0.3162, 0.3136], ["Ge", "2b", 0.5, 0.1665, 0.6901]], "relaxed_in": "r²SCAN", "starting_structure": "a calculated one from the Open Quantum Materials Database"}, "ground_state": {"method": "r²SCAN", "program": "dft", "energy_above_hull_meV_per_atom": 0, "magnetic_order": "none"}, "notes_on_the_results": {"notes": ["The plasma frequency is 4.29 eV along a, 3.43 along c and 2.60 along b, with a root mean square of 3.51. On their own k-mesh, these sums have 0.36 states per eV and atom at the Fermi level.", "The resistivity times λ is 14.6 × 10⁻¹⁶ Ω m² along a, 17.5 along c and 28.7 along b, with a harmonic mean of 18.7."]}, "run_times": {"this_property": ["r²SCAN single point with band energies (8 atoms, 400 k-points, bands at 117 k-points): 46 s on 4 vCPUs (AMD EPYC).", "r²SCAN single point with band energies, 2 runs (8 atoms, 400 k-points): 16 s (bands at 305 k-points) and 18 s (bands at 320 k-points) on 16 vCPUs (AMD EPYC).", "BoltzTraP2, band interpolation and Boltzmann transport, 2 runs (8 atoms, 6 bands): 4 s (117 irreducible k-points) and 4 s (305 irreducible k-points) on 4 vCPUs (Intel Xeon).", "Together these used 13 vCPU-minutes."]}}